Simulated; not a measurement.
{"pair": "O–Tl", "atomic_numbers": [8, 81], "series": ["Short-range repulsion between O and another atom", "Short-range repulsion between Tl and another atom"], "about": "The energy of two neutral atoms as they're pushed together, over that of the separate atoms in the same method. It sets how an ion scatters and slows in plasma etching, sputtering and implantation. Each value is that of the lowest electronic state found with the nuclei at rest. A real collision can be too fast to stay in that state, and can eject electrons, and in a solid the neighbours change the last few eV.", "method": "All-electron calculations in PySCF, spin-unrestricted, with scalar relativity (spin-free X2C), Gaussian nuclei, density fitting and no spin–orbit coupling. The basis is Dyall's uncontracted all-electron triple-zeta one, to which we added even-tempered diffuse functions, and d and f functions in its gaps. It has no counterpoise correction. Of the functionals, r²SCAN is the main one, and only ωB97M-V has a term for dispersion.", "search": "At each distance r²SCAN searched the spins and the numbers of filled σ, π, δ and φ orbitals, in the like double-zeta basis, with real orbitals and the symmetry C2v. It moved one electron at a time, tried the neighbouring distances' configurations and orbitals, and tried opposite spins on the two atoms. The other methods ranked up to twelve of its configurations within 2 eV of its lowest, in that basis. Its own lowest few and each of theirs were then run in the triple-zeta basis, where each method gives its lowest. They all start from r²SCAN's orbitals, so they can miss a state that it puts higher or lacks, as where Hartree–Fock would part the two spins further, or slide into another of the same symmetry. No solution's stability was tested, so one may be a saddle point, and too high. For each free atom, up to eight within 2 eV were run in every method. A d-block atom was also run from every high-spin filling of its s and d orbitals, and of their hybrids. Under about 100 eV, Hartree–Fock then made a like search of its own for the pair, and gives the lower of its two results. MP2 and CCSD(T) weren't run on that search's states.", "correlated_methods": "CCSD(T) is unrestricted MP2 in the triple-zeta basis, plus the difference between CCSD(T) and MP2 in the double-zeta one, without its highest empty orbitals. For the pair it's the lowest over the configurations that are lowest in r²SCAN, ωB97M-V or MP2. A run with an amplitude over 0.6 has broken down, and isn't counted, for the pair or for an atom. CCSD(T) also needs the same Hartree–Fock determinant in both bases. So under 100 eV it isn't given where a jump in the difference between their MP2 correlation energies suggests otherwise, as at about 0.2% of points. MP2 and CCSD(T) correlate the outer 19 of the 89 electrons, and are given only at distances where a gap still lies between those and the rest. In MP2 tests of four heavy pairs that freeze shallow shells, that raised the repulsion by up to 4% at 20 to 110 eV, and by up to 16% at a few eV.", "formulas": "ZBL, Kr–C and Molière aren't calculations of this pair. They're the general screened Coulomb formulas that simulators of sputtering and implantation use, with the last two on Firsov's screening length, as in SDTrimSP's manual (Mutzke et al., report IPP 2019-02).", "numerical_checks": "A sample of 89 pairs was searched again, about twice as widely. Atoms with open d shells are the hardest to search, and there is one such atom in 39 of those pairs, and two in 14. Of the sample's 1845 distances, the second search was over 0.05 eV lower at 5 (at worst by 0.08 eV, for Mg–La at 2.2 Å, or 4% of its energy of 2.11 eV), and the first at 4 (at worst by 0.12 eV, for Br–Zr at 2 Å, or 7.1% of its energy of -1.67 eV). At 24 test geometries of 12 pairs, a much finer grid, exact integrals on the same density, and dropping fewer nearly dependent functions each moved r²SCAN's repulsion by at most 0.004 eV, and at most 0.7%.", "lab_check": "This sort of pair hasn't been checked against measurements, which we have only for pairs of noble gases. Pairs of noble gases missed our check against 26 curves of 14 pairs, which were fitted to the scattering of fast beams between 1954 and 1974, and mostly come from one review (Leonas, Sov. Phys. Usp. 15, 266 (1973)). At the middles of those curves, from 0.4 to 78 eV, r²SCAN's closest approach is off by a mean 5.4% (the mark was 5%, the signed mean is +3.7% and the worst 13%), CCSD(T)'s by 5.4% and the ZBL formula's by 9.7%. In its changes between pairs, of a mean 0.61 Å, r²SCAN is off by 21% (the mark was a third), with the right sign in 219 of the 222 over 0.1 Å.", "doubts": ["All the methods lack spin–orbit coupling, which is strong in Tl. In rough tests of six pairs with W, Pt, Pb or Bi (smeared r²SCAN without spin, in the double-zeta basis), it raised the repulsion by 8 to 48% at 2 to 5 eV, and moved it by up to 5% near 35 eV, and by at most 0.6% over 200 eV. So the last few eV are probably too low, and the free atom's spin needn't be the real one's."], "free_atoms_in_r²SCAN": {"O": {"spin": 2, "highest_filled_level_eV": -7.9}, "Tl": {"spin": 1, "highest_filled_level_eV": -2.89}}, "energies_eV": [{"distance_Å": 0.2, "r²SCAN": 10153.9, "LDA": 10142.8, "PBE0": 10151.3, "ωB97M-V": 10153.2, "Hartree–Fock": 10153.5, "MP2": 10151.7, "CCSD(T)": 10152.1, "ZBL": 11216.5, "Kr–C": 10424.6, "Molière": 10194.9}, {"distance_Å": 0.25, "r²SCAN": 6306.9, "LDA": 6296.0, "PBE0": 6305.6, "ωB97M-V": 6307.8, "Hartree–Fock": 6312.3, "MP2": 6310.4, "CCSD(T)": 6310.7, "ZBL": 6881.1, "Kr–C": 6391.5, "Molière": 6429.2}, {"distance_Å": 0.3, "r²SCAN": 4079.2, "LDA": 4070.5, "PBE0": 4077.9, "ωB97M-V": 4079.5, "Hartree–Fock": 4082.3, "MP2": 4080.2, "CCSD(T)": 4080.7, "ZBL": 4470.7, "Kr–C": 4149.3, "Molière": 4332.5}, {"distance_Å": 0.35, "r²SCAN": 2746.0, "LDA": 2738.5, "PBE0": 2744.9, "ωB97M-V": 2746.1, "Hartree–Fock": 2748.4, "MP2": 2746.4, "CCSD(T)": 2746.8, "ZBL": 3031.2, "Kr–C": 2806.0, "Molière": 3054.6}, {"distance_Å": 0.4, "r²SCAN": 1922.4, "LDA": 1915.5, "PBE0": 1921.5, "ωB97M-V": 1922.5, "Hartree–Fock": 1925.0, "MP2": 1923.2, "CCSD(T)": 1923.6, "ZBL": 2124.8, "Kr–C": 1957.9, "Molière": 2222.8}, {"distance_Å": 0.45, "r²SCAN": 1384.8, "LDA": 1378.5, "PBE0": 1384.0, "ωB97M-V": 1385.0, "Hartree–Fock": 1387.4, "MP2": 1386.0, "CCSD(T)": 1386.3, "ZBL": 1530.0, "Kr–C": 1400.9, "Molière": 1654.7}, {"distance_Å": 0.5, "r²SCAN": 1014.9, "LDA": 1009.1, "PBE0": 1014.1, "ωB97M-V": 1015.0, "Hartree–Fock": 1017.3, "MP2": 1016.2, "CCSD(T)": 1016.4, "ZBL": 1126.1, "Kr–C": 1023.5, "Molière": 1252.6}, {"distance_Å": 0.6, "r²SCAN": 563.5, "LDA": 558.5, "PBE0": 562.7, "ωB97M-V": 563.4, "Hartree–Fock": 565.6, "MP2": 564.1, "CCSD(T)": 564.4, "ZBL": 642.4, "Kr–C": 574.6, "Molière": 743.6}, {"distance_Å": 0.7, "r²SCAN": 326.4, "LDA": 322.1, "PBE0": 325.8, "ωB97M-V": 326.4, "Hartree–Fock": 329.1, "MP2": 326.7, "CCSD(T)": 327.2, "ZBL": 386.1, "Kr–C": 339.9, "Molière": 456.0}, {"distance_Å": 0.8, "r²SCAN": 195.7, "LDA": 192.0, "PBE0": 195.4, "ωB97M-V": 195.9, "Hartree–Fock": 199.2, "MP2": 196.1, "CCSD(T)": 196.8, "ZBL": 241.2, "Kr–C": 209.0, "Molière": 285.9}, {"distance_Å": 0.9, "r²SCAN": 119.8, "LDA": 116.6, "PBE0": 119.5, "ωB97M-V": 120.0, "Hartree–Fock": 123.4, "MP2": 120.1, "CCSD(T)": 120.8, "ZBL": 155.3, "Kr–C": 132.3, "Molière": 182.2}, {"distance_Å": 1.0, "r²SCAN": 73.85, "LDA": 71.05, "PBE0": 73.75, "ωB97M-V": 74.15, "Hartree–Fock": 77.47, "MP2": 74.0, "CCSD(T)": 74.75, "ZBL": 102.5, "Kr–C": 85.67, "Molière": 117.6}, {"distance_Å": 1.1, "r²SCAN": 44.65, "LDA": 42.06, "PBE0": 44.61, "ωB97M-V": 44.93, "Hartree–Fock": 48.47, "MP2": 44.5, "CCSD(T)": 45.34, "ZBL": 69.01, "Kr–C": 56.4, "Molière": 76.65}, {"distance_Å": 1.2, "r²SCAN": 25.92, "LDA": 23.65, "PBE0": 25.98, "ωB97M-V": 26.21, "Hartree–Fock": 29.66, "MP2": 25.71, "CCSD(T)": 26.52, "ZBL": 47.35, "Kr–C": 37.62, "Molière": 50.39}, {"distance_Å": 1.3, "r²SCAN": 14.04, "LDA": 12.04, "PBE0": 14.19, "ωB97M-V": 14.35, "Hartree–Fock": 17.66, "MP2": 13.83, "CCSD(T)": 14.56, "ZBL": 33.02, "Kr–C": 25.35, "Molière": 33.36}, {"distance_Å": 1.4, "r²SCAN": 6.626, "LDA": 4.846, "PBE0": 6.834, "ωB97M-V": 6.939, "Hartree–Fock": 10.14, "MP2": 6.437, "CCSD(T)": 7.082, "ZBL": 23.38, "Kr–C": 17.22, "Molière": 22.22}, {"distance_Å": 1.5, "r²SCAN": 2.102, "LDA": 0.49, "PBE0": 2.353, "ωB97M-V": 2.422, "Hartree–Fock": 5.512, "MP2": 1.968, "CCSD(T)": 2.511, "ZBL": 16.79, "Kr–C": 11.77, "Molière": 14.87}, {"distance_Å": 1.6, "r²SCAN": -0.573, "LDA": -2.053, "PBE0": -0.295, "ωB97M-V": -0.247, "Hartree–Fock": 2.711, "MP2": -0.557, "CCSD(T)": -0.194, "ZBL": 12.21, "Kr–C": 8.094, "Molière": 9.999}, {"distance_Å": 1.8, "r²SCAN": -2.876, "LDA": -4.146, "PBE0": -2.585, "ωB97M-V": -2.567, "Hartree–Fock": -0.01, "MP2": -2.585, "CCSD(T)": -2.559, "ZBL": 6.682, "Kr–C": 3.876, "Molière": 4.571}], "closest_approach": {"about": "The turning point of a head-on collision with that energy in the centre-of-mass frame, by interpolating each method's energies.", "values": [{"energy_eV": 1, "distance_Å": {"r²SCAN": 1.534, "LDA": 1.485, "PBE0": 1.544, "ωB97M-V": 1.546, "Hartree–Fock": 1.67, "MP2": 1.531, "CCSD(T)": 1.548, "ZBL": 2.521, "Kr–C": 2.178, "Molière": 2.197}, "formulas'_errors_in_%_of_r²SCAN's_distance": {"ZBL": 64.3, "Kr–C": 41.9, "Molière": 43.2}, "of_the_methods_but_Hartree–Fock": {"spread_in_%_of_r²SCAN's_distance": 4.1, "against_ZBL": "all stop the atoms closer together"}}, {"energy_eV": 3, "distance_Å": {"r²SCAN": 1.476, "LDA": 1.436, "PBE0": 1.482, "ωB97M-V": 1.484, "Hartree–Fock": 1.589, "MP2": 1.471, "CCSD(T)": 1.486, "ZBL": 2.088, "Kr–C": 1.871, "Molière": 1.909}, "formulas'_errors_in_%_of_r²SCAN's_distance": {"ZBL": 41.5, "Kr–C": 26.8, "Molière": 29.4}, "of_the_methods_but_Hartree–Fock": {"spread_in_%_of_r²SCAN's_distance": 3.4, "against_ZBL": "all stop the atoms closer together"}}, {"energy_eV": 10, "distance_Å": {"r²SCAN": 1.348, "LDA": 1.324, "PBE0": 1.351, "ωB97M-V": 1.353, "Hartree–Fock": 1.402, "MP2": 1.346, "CCSD(T)": 1.355, "ZBL": 1.665, "Kr–C": 1.543, "Molière": 1.6}, "formulas'_errors_in_%_of_r²SCAN's_distance": {"ZBL": 23.4, "Kr–C": 14.5, "Molière": 18.7}, "of_the_methods_but_Hartree–Fock": {"spread_in_%_of_r²SCAN's_distance": 2.3, "against_ZBL": "all stop the atoms closer together"}}, {"energy_eV": 30, "distance_Å": {"r²SCAN": 1.174, "LDA": 1.16, "PBE0": 1.174, "ωB97M-V": 1.176, "Hartree–Fock": 1.198, "MP2": 1.173, "CCSD(T)": 1.178, "ZBL": 1.327, "Kr–C": 1.257, "Molière": 1.326}, "formulas'_errors_in_%_of_r²SCAN's_distance": {"ZBL": 13.1, "Kr–C": 7.1, "Molière": 12.9}, "of_the_methods_but_Hartree–Fock": {"spread_in_%_of_r²SCAN's_distance": 1.5, "against_ZBL": "all stop the atoms closer together"}}, {"energy_eV": 100, "distance_Å": {"r²SCAN": 0.937, "LDA": 0.931, "PBE0": 0.937, "ωB97M-V": 0.938, "Hartree–Fock": 0.945, "MP2": 0.938, "CCSD(T)": 0.939, "ZBL": 1.006, "Kr–C": 0.964, "Molière": 1.038}, "formulas'_errors_in_%_of_r²SCAN's_distance": {"ZBL": 7.3, "Kr–C": 2.8, "Molière": 10.7}, "of_the_methods_but_Hartree–Fock": {"spread_in_%_of_r²SCAN's_distance": 0.9, "against_ZBL": "all stop the atoms closer together"}}, {"energy_eV": 300, "distance_Å": {"r²SCAN": 0.716, "LDA": 0.713, "PBE0": 0.716, "ωB97M-V": 0.716, "Hartree–Fock": 0.718, "MP2": 0.716, "CCSD(T)": 0.717, "ZBL": 0.753, "Kr–C": 0.725, "Molière": 0.789}, "formulas'_errors_in_%_of_r²SCAN's_distance": {"ZBL": 5.1, "Kr–C": 1.2, "Molière": 10.2}, "of_the_methods_but_Hartree–Fock": {"spread_in_%_of_r²SCAN's_distance": 0.5, "against_ZBL": "all stop the atoms closer together"}}, {"energy_eV": 1000, "distance_Å": {"r²SCAN": 0.502, "LDA": 0.501, "PBE0": 0.502, "ωB97M-V": 0.502, "Hartree–Fock": 0.503, "MP2": 0.503, "CCSD(T)": 0.503, "ZBL": 0.52, "Kr–C": 0.504, "Molière": 0.542}, "formulas'_errors_in_%_of_r²SCAN's_distance": {"ZBL": 3.6, "Kr–C": 0.3, "Molière": 7.9}, "of_the_methods_but_Hartree–Fock": {"spread_in_%_of_r²SCAN's_distance": 0.2, "against_ZBL": "all stop the atoms closer together"}}, {"energy_eV": 3000, "distance_Å": {"r²SCAN": 0.3384, "LDA": 0.338, "PBE0": 0.3383, "ωB97M-V": 0.3384, "Hartree–Fock": 0.3385, "MP2": 0.3384, "CCSD(T)": 0.3384, "ZBL": 0.3514, "Kr–C": 0.3411, "Molière": 0.3527}, "formulas'_errors_in_%_of_r²SCAN's_distance": {"ZBL": 3.9, "Kr–C": 0.8, "Molière": 4.2}, "of_the_methods_but_Hartree–Fock": {"spread_in_%_of_r²SCAN's_distance": 0.1, "against_ZBL": "all stop the atoms closer together"}}]}, "momentum_transfer_cross_section": {"about": "The classical scattering integral of 1 − cos θ over the impact area, at that energy in the centre-of-mass frame, by our own quadrature. A calculated curve counts only where it's positive, so the pair's attraction is left out. The nuclear stopping is the energy that the moving atom loses to one at rest, integrated over the impact area, and so is that area times half its loss in a head-on collision. It's for the elements' mean masses, and leaves out electronic stopping.", "values": [{"energy_eV": 100, "area_Å²": {"r²SCAN": 3.24, "LDA": 3.19, "PBE0": 3.24, "ωB97M-V": 3.25, "Hartree–Fock": 3.3, "MP2": 3.24, "CCSD(T)": 3.26, "ZBL": 3.77, "Kr–C": 3.45, "Molière": 3.94}, "formulas'_errors_in_%_of_r²SCAN's_area": {"ZBL": 16.4, "Kr–C": 6.5, "Molière": 21.7}, "nuclear_stopping": {"O on Tl": {"energy_in_the_laboratory_eV": 108, "eV_Å²": {"r²SCAN": 47.1, "ZBL": 54.8}}, "Tl on O": {"energy_in_the_laboratory_eV": 1377, "eV_Å²": {"r²SCAN": 601.0, "ZBL": 700.0}}}}, {"energy_eV": 300, "area_Å²": {"r²SCAN": 1.97, "LDA": 1.95, "PBE0": 1.97, "ωB97M-V": 1.97, "Hartree–Fock": 1.98, "MP2": 1.97, "CCSD(T)": 1.97, "ZBL": 2.18, "Kr–C": 2.02, "Molière": 2.38}, "formulas'_errors_in_%_of_r²SCAN's_area": {"ZBL": 10.8, "Kr–C": 2.6, "Molière": 21.0}, "nuclear_stopping": {"O on Tl": {"energy_in_the_laboratory_eV": 323, "eV_Å²": {"r²SCAN": 85.7, "ZBL": 95.0}}, "Tl on O": {"energy_in_the_laboratory_eV": 4132, "eV_Å²": {"r²SCAN": 1100.0, "ZBL": 1210.0}}}}, {"energy_eV": 1000, "area_Å²": {"r²SCAN": 1.01, "LDA": 1.01, "PBE0": 1.01, "ωB97M-V": 1.01, "Hartree–Fock": 1.01, "MP2": 1.01, "CCSD(T)": 1.01, "ZBL": 1.09, "Kr–C": 1.02, "Molière": 1.2}, "formulas'_errors_in_%_of_r²SCAN's_area": {"ZBL": 7.7, "Kr–C": 0.7, "Molière": 18.7}, "nuclear_stopping": {"O on Tl": {"energy_in_the_laboratory_eV": 1078, "eV_Å²": {"r²SCAN": 147.0, "ZBL": 158.0}}, "Tl on O": {"energy_in_the_laboratory_eV": 13775, "eV_Å²": {"r²SCAN": 1880.0, "ZBL": 2020.0}}}}, {"energy_eV": 3000, "area_Å²": {"r²SCAN": 0.488, "LDA": 0.487, "PBE0": 0.488, "ωB97M-V": 0.488, "Hartree–Fock": 0.488, "MP2": 0.488, "CCSD(T)": 0.488, "ZBL": 0.523, "Kr–C": 0.492, "Molière": 0.551}, "formulas'_errors_in_%_of_r²SCAN's_area": {"ZBL": 7.2, "Kr–C": 0.9, "Molière": 12.8}, "nuclear_stopping": {"O on Tl": {"energy_in_the_laboratory_eV": 3235, "eV_Å²": {"r²SCAN": 212.0, "ZBL": 228.0}}, "Tl on O": {"energy_in_the_laboratory_eV": 41324, "eV_Å²": {"r²SCAN": 2710.0, "ZBL": 2910.0}}}}]}, "electronic_states": {"about": "In r²SCAN. The screening is the energy as a share of the bare nuclei's repulsion. The spin is the excess of electrons with one spin over those with the other, or 2S. Where S² is well over S(S + 1), the determinant mixes several spin states, and its spin needn't be the true ground state's. Other methods' spins are given where their lowest configuration's differs. A dipole is positive if the second atom's end is. The next configuration's energy is over the lowest's, and is given only where one that was run lies within 1 eV. It has to differ in its numbers of σ, π, δ or φ electrons, or of doubly filled orbitals.", "values": [{"distance_Å": 0.2, "screening": 0.218, "electrons": "32 σ, 37 π, 16 δ, 4 φ", "spin": 1, "S²": 0.76, "highest_filled_level_eV": -1.5, "dipole_D": -2.12, "next_configuration_eV": 0.05, "starts_tried": 7}, {"distance_Å": 0.25, "screening": 0.169, "electrons": "32 σ, 37 π, 16 δ, 4 φ", "spin": 1, "S²": 0.76, "highest_filled_level_eV": -1.76, "dipole_D": -0.85, "next_configuration_eV": 0.03, "starts_tried": 8}, {"distance_Å": 0.3, "screening": 0.131, "electrons": "33 σ, 36 π, 16 δ, 4 φ", "spin": 1, "S²": 0.75, "highest_filled_level_eV": -2.19, "dipole_D": 1.08, "next_configuration_eV": 0.05, "starts_tried": 8}, {"distance_Å": 0.35, "screening": 0.103, "electrons": "33 σ, 36 π, 16 δ, 4 φ", "spin": 1, "S²": 0.75, "highest_filled_level_eV": -2.3, "dipole_D": 2.97, "next_configuration_eV": 0.2, "starts_tried": 8}, {"distance_Å": 0.4, "screening": 0.0824, "electrons": "33 σ, 36 π, 16 δ, 4 φ", "spin": 1, "S²": 0.75, "highest_filled_level_eV": -2.78, "dipole_D": 3.6, "starts_tried": 6}, {"distance_Å": 0.45, "screening": 0.0668, "electrons": "33 σ, 36 π, 16 δ, 4 φ", "spin": 1, "S²": 0.76, "highest_filled_level_eV": -3.41, "dipole_D": 3.32, "starts_tried": 6}, {"distance_Å": 0.5, "screening": 0.0544, "electrons": "33 σ, 36 π, 16 δ, 4 φ", "spin": 1, "S²": 0.76, "highest_filled_level_eV": -3.64, "dipole_D": 3.25, "starts_tried": 6}, {"distance_Å": 0.6, "screening": 0.0362, "electrons": "33 σ, 36 π, 16 δ, 4 φ", "spin": 1, "S²": 0.76, "highest_filled_level_eV": -3.46, "dipole_D": 2.86, "starts_tried": 6}, {"distance_Å": 0.7, "screening": 0.0245, "electrons": "33 σ, 36 π, 16 δ, 4 φ", "spin": 1, "S²": 0.76, "highest_filled_level_eV": -2.93, "dipole_D": 2.86, "next_configuration_eV": 0.25, "starts_tried": 6}, {"distance_Å": 0.8, "screening": 0.0168, "electrons": "32 σ, 37 π, 16 δ, 4 φ", "spin": 1, "S²": 0.75, "highest_filled_level_eV": -1.82, "dipole_D": -1.36, "next_configuration_eV": 0.38, "starts_tried": 6}, {"distance_Å": 0.9, "screening": 0.0116, "electrons": "32 σ, 37 π, 16 δ, 4 φ", "spin": 1, "S²": 0.75, "highest_filled_level_eV": -1.92, "dipole_D": -1.21, "next_configuration_eV": 0.7, "starts_tried": 6}, {"distance_Å": 1.0, "screening": 0.00791, "electrons": "32 σ, 37 π, 16 δ, 4 φ", "spin": 1, "S²": 0.75, "highest_filled_level_eV": -2.0, "dipole_D": -0.85, "next_configuration_eV": 0.19, "starts_tried": 6}, {"distance_Å": 1.1, "screening": 0.00526, "electrons": "33 σ, 36 π, 16 δ, 4 φ", "spin": 1, "S²": 0.75, "highest_filled_level_eV": -2.43, "dipole_D": -3.02, "next_configuration_eV": 0.8, "starts_tried": 6}, {"distance_Å": 1.2, "screening": 0.00333, "electrons": "33 σ, 36 π, 16 δ, 4 φ", "spin": 1, "S²": 0.75, "highest_filled_level_eV": -3.31, "dipole_D": -1.26, "starts_tried": 6}, {"distance_Å": 1.3, "screening": 0.00196, "electrons": "33 σ, 36 π, 16 δ, 4 φ", "spin": 1, "S²": 0.75, "highest_filled_level_eV": -4.2, "dipole_D": 0.07, "starts_tried": 6}, {"distance_Å": 1.4, "screening": 0.000994, "electrons": "33 σ, 36 π, 16 δ, 4 φ", "spin": 1, "S²": 0.75, "highest_filled_level_eV": -4.98, "dipole_D": 1.09, "starts_tried": 5}, {"distance_Å": 1.5, "screening": 0.000338, "electrons": "33 σ, 36 π, 16 δ, 4 φ", "spin": 1, "S²": 0.75, "highest_filled_level_eV": -5.6, "dipole_D": 1.88, "starts_tried": 6}, {"distance_Å": 1.6, "screening": -9.82e-05, "electrons": "33 σ, 36 π, 16 δ, 4 φ", "spin": 1, "S²": 0.76, "highest_filled_level_eV": -6.09, "dipole_D": 2.51, "starts_tried": 6}, {"distance_Å": 1.8, "screening": -0.000555, "electrons": "33 σ, 36 π, 16 δ, 4 φ", "spin": 1, "S²": 0.76, "highest_filled_level_eV": -6.48, "dipole_D": 3.44, "next_configuration_eV": 0.99, "starts_tried": 6}]}, "convergence_with_the_basis": [{"distance_Å": 0.35, "r²SCAN_eV": {"double_zeta": 2766.0, "triple_zeta": 2746.0, "quadruple_zeta": 2743.8}, "triple_over_quadruple_in_%": 0.1}, {"distance_Å": 0.7, "r²SCAN_eV": {"double_zeta": 333.2, "triple_zeta": 326.4, "quadruple_zeta": 325.1}, "triple_over_quadruple_in_%": 0.4}, {"distance_Å": 1.2, "r²SCAN_eV": {"double_zeta": 26.44, "triple_zeta": 25.92, "quadruple_zeta": 25.87}, "triple_over_quadruple_in_%": 0.2}, {"distance_Å": 1.5, "r²SCAN_eV": {"double_zeta": 2.244, "triple_zeta": 2.102, "quadruple_zeta": 2.091}, "triple_over_quadruple_in_%": 0.5}], "against_VASP": {"about": "How close VASP's PAW files can come. These are other runs than those above: r²SCAN without spin and with Fermi smearing of 0.3 eV, for the pair and its atoms, so that both codes treat spin and occupations alike. The values are free energies. VASP had its PBE-made files, a cubic box of 11 Å and the stated cutoff. Its error is against PySCF with all electrons, and includes those of its frozen cores, its overlapping spheres, its cutoff and its box, and that of PySCF's basis. The box's reached 3.5% in tests with Cs, at 3 eV. VASP's error is given as a percentage only where the all-electron repulsion is over 3 eV. A null is a run that didn't converge or finish, as VASP's may not where its spheres overlap far.", "values": [{"distance_Å": 0.8, "all_electrons_eV": 193.8, "VASP_eV": {"O and Tl at 400 eV": 75.25, "O and Tl_d at 400 eV": 182.2, "O_h_GW and Tl_sv_GW at 900 eV": 220.8}, "error_in_%": {"O and Tl at 400 eV": -61.2, "O and Tl_d at 400 eV": -6.0, "O_h_GW and Tl_sv_GW at 900 eV": 13.9}}, {"distance_Å": 0.9, "all_electrons_eV": 118.0, "VASP_eV": {"O and Tl at 400 eV": 51.43, "O and Tl_d at 400 eV": 115.2, "O_h_GW and Tl_sv_GW at 900 eV": 131.2}, "error_in_%": {"O and Tl at 400 eV": -56.4, "O and Tl_d at 400 eV": -2.3, "O_h_GW and Tl_sv_GW at 900 eV": 11.2}}, {"distance_Å": 1.0, "all_electrons_eV": 72.07, "VASP_eV": {"O and Tl at 400 eV": 35.38, "O and Tl_d at 400 eV": 71.35, "O_h_GW and Tl_sv_GW at 900 eV": 78.0}, "error_in_%": {"O and Tl at 400 eV": -50.9, "O and Tl_d at 400 eV": -1.0, "O_h_GW and Tl_sv_GW at 900 eV": 8.2}}, {"distance_Å": 1.1, "all_electrons_eV": 43.18, "VASP_eV": {"O and Tl at 400 eV": 24.5, "O and Tl_d at 400 eV": 42.6, "O_h_GW and Tl_sv_GW at 900 eV": 45.92}, "error_in_%": {"O and Tl at 400 eV": -43.3, "O and Tl_d at 400 eV": -1.3, "O_h_GW and Tl_sv_GW at 900 eV": 6.4}}, {"distance_Å": 1.2, "all_electrons_eV": 24.56, "VASP_eV": {"O and Tl at 400 eV": 16.77, "O and Tl_d at 400 eV": 24.12, "O_h_GW and Tl_sv_GW at 900 eV": 25.72}, "error_in_%": {"O and Tl at 400 eV": -31.7, "O and Tl_d at 400 eV": -1.8, "O_h_GW and Tl_sv_GW at 900 eV": 4.7}}, {"distance_Å": 1.3, "all_electrons_eV": 12.71, "VASP_eV": {"O and Tl at 400 eV": 10.9, "O and Tl_d at 400 eV": 12.5, "O_h_GW and Tl_sv_GW at 900 eV": 13.11}, "error_in_%": {"O and Tl at 400 eV": -14.2, "O and Tl_d at 400 eV": -1.6, "O_h_GW and Tl_sv_GW at 900 eV": 3.1}}, {"distance_Å": 1.4, "all_electrons_eV": 5.304, "VASP_eV": {"O and Tl at 400 eV": 6.288, "O and Tl_d at 400 eV": 5.29, "O_h_GW and Tl_sv_GW at 900 eV": 5.444}, "error_in_%": {"O and Tl at 400 eV": 18.6, "O and Tl_d at 400 eV": -0.3, "O_h_GW and Tl_sv_GW at 900 eV": 2.6}}, {"distance_Å": 1.5, "all_electrons_eV": 0.783, "VASP_eV": {"O and Tl at 400 eV": 2.719, "O and Tl_d at 400 eV": 0.864, "O_h_GW and Tl_sv_GW at 900 eV": 0.856}}, {"distance_Å": 1.6, "all_electrons_eV": -1.886, "VASP_eV": {"O and Tl at 400 eV": 0.08, "O and Tl_d at 400 eV": -1.786, "O_h_GW and Tl_sv_GW at 900 eV": -1.838}}, {"distance_Å": 1.8, "all_electrons_eV": -4.175, "VASP_eV": {"O and Tl at 400 eV": -3.022, "O and Tl_d at 400 eV": -4.114, "O_h_GW and Tl_sv_GW at 900 eV": -4.153}}, {"distance_Å": 2.0, "all_electrons_eV": -4.694, "VASP_eV": {"O and Tl at 400 eV": -4.258, "O and Tl_d at 400 eV": -4.673, "O_h_GW and Tl_sv_GW at 900 eV": -4.69}}]}, "run_times": ["a free atom's levels in PySCF, in r²SCAN and then Hartree–Fock, to choose its frozen core, 2 runs (1 atoms): 2 to 9 s each on 16 vCPUs (AMD EPYC).", "all-electron runs of a free atom in PySCF: a search of its configurations in r²SCAN, and then LDA, PBE0, ωB97M-V, Hartree–Fock, MP2 and CCSD(T), 2 runs (1 atoms): 7 to 54 s each on 16 vCPUs (AMD EPYC).", "all-electron runs of the pair at each distance in PySCF: a search of its configurations in r²SCAN, and then LDA, PBE0, ωB97M-V, Hartree–Fock, MP2 and CCSD(T) (2 atoms): 1,402 s on 32 vCPUs (Intel Xeon).", "a search of the pair's configurations, in all-electron Hartree–Fock in PySCF (2 atoms): 471 s on 16 vCPUs (AMD EPYC).", "all-electron r²SCAN single points without spin in PySCF, of the pair and its atoms (2 atoms): 135 s on 16 vCPUs (Intel Xeon)."]}